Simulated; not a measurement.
{"formula": "AgScF4", "space_group": "Cmmm", "property": "electric field gradients and quadrupole couplings", "method": {"name": "r²SCAN", "program": "dft", "known_error": "In our tests on 74 crystals, 83 quadrupole couplings of various elements lay typically 10% from the measured ones, and within 25% four times in five, though small ones can be far off."}, "notes": ["The gradients are for atoms at rest. Vzz is the tensor's principal value of largest size. A coupling is the size of eQVzz/h, for the isotope's tabulated quadrupole moment Q (Stone, IAEA, INDC(NDS)-0833, 2021). A site's number counts its element's sites in the structure's order.", "The remaining notes are on the crystal's structure and ground state.", "r²SCAN puts Cu's and Ag's filled d levels too high, so such a compound's gap is typically 1 to 2 eV too narrow, and can close."], "caution": "Some of these results are doubtful; see the notes after them.", "values": {"sites": {"Ag": {"Vzz_1e21_V_per_m2": -4.46, "asymmetry": 0.8}, "Sc": {"Vzz_1e21_V_per_m2": 5.58, "asymmetry": 0.92, "Vzz_axis": "along b", "isotope": "45Sc", "quadrupole_coupling_size_MHz": 29.7, "highest_NQR_line_MHz": 5.79}, "F1": {"Vzz_1e21_V_per_m2": 4.0, "asymmetry": 0.69}, "F2": {"Vzz_1e21_V_per_m2": -4.96, "asymmetry": 0.23}}}, "structure": {"cell": {"a": 7.469, "b": 7.647, "c": 3.251}, "sites": [["Ag", "2a", 0, 0, 0], ["Sc", "2c", 0.5, 0, 0.5], ["F", "4h", 0.2371, 0, 0.5], ["F", "4i", 0, 0.3325, 0]], "relaxed_in": "r²SCAN", "starting_structure": "a calculated one from the Alexandria database"}, "ground_state": {"method": "r²SCAN", "program": "dft", "energy_above_hull_meV_per_atom": 75, "magnetic_order": "none"}, "notes_on_the_results": {"notes": ["Where the asymmetry is near 1, Vzz's sign and axis say little."]}, "run_times": {"this_property": ["r²SCAN single point with electric field gradients (6 atoms, 400 k-points): 10 s on 4 vCPUs (Intel Xeon)."]}}